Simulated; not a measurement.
{"film": "TaN", "face": "ε-TaN(10-11)", "precursor": "TaH3Cp2", "co_reactants": ["H2", "NH3"], "abbreviations": {"CpH": "cyclopentadiene, C5H6", "Cp": "cyclopentadienyl, C5H5"}, "about": "A calculated cycle of thermal atomic layer deposition (ALD), in growth on one face of the film itself, so it says nothing of nucleation on another material. Its values are calculated, and use a measurement only where they say so. The precursor and the process may never have been tried, and volatility wasn't calculated. * marks an adsorbed species, (g) a gas and (s) a solid. Formulas show which atoms are joined, and no multiple bonds.", "caveat": "In rev-vdW-DF2's tests of this slab with Cl, CO and an adatom, a finer k-mesh than the energies' moved an energy of adsorption by up to 0.02 eV (0.7%), a wider cell (where the site was the same) by 0.006 eV (0.3%), and more held layers by 0.03 eV (1.1%), where the percentages are of those energies' mean size. Vibrations are taken on a rigid slab, so by the reduced mass the stretch of a bond to one of its N, other than H's, can be a quarter or more too low. The film is taken to be this form of the crystal, though it may grow in another, or be amorphous.", "series": ["Thermal ALD on ε-TaN(10-11) with H2 and then NH3, in which the metal's precursor changes", "Thermal ALD on ε-TaN(10-11) from TaH3Cp2, in which the co-reactant changes", "Thermal ALD from TaH3Cp2 and H2 and then NH3, in which the film or its face changes"], "conditions": "TaH3Cp2 at 10 Pa for 2 s, then H2 at 100 Pa for 10 s, then NH3 at 100 Pa for 10 s, each followed by 5 s in vacuum.", "method": {"slab": "The slab was cut from the crystal at rev-vdW-DF2's lattice (a = 5.210, c = 2.913 Å), and is 9.2 Å thick, with its lowest 58% of atoms held and N outermost. In rev-vdW-DF2 it had the lowest surface energy of 12 endings with the film's own formula, of 4 low-index faces that aren't polar, each in its smallest cell.", "dft": "Plane-wave PAW DFT in our DFT code. Each adsorbed fragment and each step was calculated alone on a slab about 11 to 14 Å wide. Learned potentials proposed poses and paths, and rev-vdW-DF2 gave the structures and the adsorbates' harmonic vibrations. r²SCAN+rVV10, optB88-vdW and RPBE are single points on those. optB88-vdW is close kin to rev-vdW-DF2, so their agreement shows little. RPBE has no dispersion, and can leave a molecule unbound on those structures, which acts as a false barrier to its landing, so its kinetics means little for bulky precursors.", "network": "The steps were listed by rule: the loss of each ligand, the scissions of small fragments, chosen transfers of H and of ligands, and the ways to volatile products. A step outside that list may be faster. A metal complex or silane that any of our cycles doses is taken only in the pose in which it lands, even where a step makes it on the face. Some have a form that is lower by 0.2 to about 2 eV, so such a step can be far too slow. A larger ligand breaks down only by the one or two routes that a rough search with the learned potential PET-MAD found easiest, and takes H in one order. That choice matters: for one Ru precursor, adding other cycles' carbon fragments cut the growth 7 to 600 times, and the precursor's own deposition thousands of times. On a nitride the metal can also take one NH3, or a fragment of it, which may have fewer H as ligands leave. It keeps that while its other ligands leave in one assumed order. The metal and its N then join a nitride as at a kink, bare or with one adsorbed O, or in the further run with one halogen, and nitrides can grow in every run. No N bridges two adsorbed metal atoms, and the slab's own N can be bonded to, but leaves only by way of the solid. An amine or a hydrazine gives the metal N only by breaking on the face. For crowding, species with only N, H and the metal count as a co-reactant's, whichever reactant brought their N.", "rates": "Harmonic transition-state theory, on the adsorbates' own modes less a saddle's lowest, with those under 50 cm⁻¹ raised to that, and ideal gases with their full entropy. There's no tunnelling, and equivalent paths count once. Diffusion and a molecule's landing in its adsorbed state are assumed to have no barrier. An atom joins or leaves a solid, with no barrier, as a bare adatom. On a flat face a lone one usually lies well above the solid, so the last ligand may leave more easily at a real step or island. A metal atom can also do so with one of the face's O, as at a kink, and in a further run with one halogen. Either can give etching, which may or may not be real. Where DFT's layers of a compound film's own elements, or of Al or Zn, gather into islands, atoms also pass straight between those and the solids, which can speed etching as well as growth, though a step's values are a lone adatom's. Other atoms first have to leave theirs.", "simulation": "Our own mean-field rate equations, with 15 sites a nm² and nothing fitted to measurements, ran from the clean face for up to 100 cycles. Residues can go on building up for thousands, so even a growth that isn't marked as still changing may later fall, or stop. By-products never return, one with a metal, Si or B but no C or H leaves no faster than its vapour pressure in that functional allows (where it isn't also a reactant, and the calculated solids and 100 Pa of O2 can make it up; RPBE's is often many powers of ten above the others', and can give false etching), and the face keeps its structure. In a cycle, residues stay on top and block the face, and a solid that their chemical potentials favour is only noted. The precursor was also run by itself, on the steps that all its cycles on this face share, and once more with its metal's carbides, nitrides, oxides and phosphides free to grow and one atomic layer of the film within reach. Any carbon of its own can also become graphite, with no barrier, in a third such run, and in no other. In those three its own O, and its N except on a nitride, are crowded as its other fragments are. No other solid has a surface of its own, so the model can miss the growth of an oxide that ends a real window. The cycles ended sooner only where they repeated exactly, or were very slow to integrate. Any others are marked as still changing if their deposit varied by over 5% plus 0.005 atoms a nm² in the last 30, unless they swing. A swing's mean can depend on the time steps. The metal and each calculated compound of the film's two elements can grow, with no barrier to nucleation or to mixing, though a bare metal atom reaches a compound only through its pure solid, and one atomic layer of the earlier film can react in each cycle, or in the whole of a reactant's run by itself. Many windows rest on that depth. Bare foreign adatoms that are under 1e-20 a site name no solid, unless the face also holds islands of them, or bare carbon chains.", "crowding": "A fragment's binding weakens as in DFT's layers of it, or of one with the same two or more atoms other than H, and steeply beyond the densest, which a small cell can make too sharp for a large ligand. Any other, and NH3, is raised by the layer's spreading pressure times its van der Waals footprint, and if it's volatile by at most its binding. Any attraction in DFT's layers is left out, unless single atoms gather into islands. A gas with a calculated vapour pressure counts as volatile above 1e-4 Pa, a sharp switch that can itself start or stop the growth. Only this cycle's own layers lend their curves, so another cycle on this face may crowd the same fragment differently. A molecule that may lie on top of the layer takes almost no room, so one that evaporates slowly can pile up past a layer. A metal complex's saddle is raised as its reactants are, and any other by the mean of its two sides. There are no hydrogen bonds between unlike species, so NH3 and H2O are hindered too much. In 5678 of our rev-vdW-DF2 calculations of a fragment or a saddle in a layer of another, made after this rule was chosen, the mean rise was 0.52 eV, and 0.80 eV by this rule, whose mean error was 0.50 eV (77% of the rises' mean size). 40% of those layers were of O, CO, Cl or F, and 75% on pure metals. A full layer can jam, since a step's products need their whole size in it, which can give a false lack of growth. Growth can be very sensitive to those sizes: making one residue 7% smaller cut one cycle's a hundredfold, and giving fragments that differ only in H their own sizes, in place of one, moved some onsets by over 200 K, in several functionals alike. The model also assumes that H crowds only H, that bare metal atoms crowd only each other, that a co-reactant's own O, N, halogen, Si, B, Al or Zn species crowd only each other (but for O beside a halide or oxide precursor), and that all the rest crowd each other. In DFT's layers those groups do crowd each other. The assumption stands in for a real layer's defects and for reactions on top of it, so the groups' amounts can add up to more than a real face holds. One further run has a single group. Where a layer was calculated in two cells, and its lone fragment binds more strongly in the wider one than in the narrower, that gain is left out, as is any smaller repulsion."}, "checks_against_measurements": ["This model missed our pass mark against published processes (70% of each outcome right, and temperatures within 50 K, better than guessing their median and 75% in order). So did an earlier version, whose cases guided its changes. It ran at its own doses, on flat faces, and is fitted to no case, but wasn't built blind to any. Growth counted, self-limited or not, at any temperature that the paper tried, unless one foreign solid stayed favoured. The figures are rev-vdW-DF2's. Its new cases are too few for a pass. Of 6 processes that grew the metal, it grew it in 3, but all of those are just old cases with one more dose. In 6 that grew an oxide or a nitride, it grew no metal, but nothing else either. For 7 precursors, its temperatures of decomposition were a mean 219 K from the published ones (42% of the absolute temperature; +162 K with its sign), or 120 K (23%; +40 K) if their carbon can become graphite, against 85 K for guessing their median. Many of the published ones are only upper bounds, and one is disputed. On the old cases, which are no test of the changes, it grew the metal in 19 of the 24 that did (RPBE in 4, and rev-vdW-DF2 in 2 if every adsorbate crowds every other), and wrongly in 3 of the 11 that didn't. It was off by 78 K (16%; +58 K) in 18 lowest reported temperatures of growth, against 47 K for guessing, and by 267 K (50%; +255 K) in 8 of decomposition, or 126 K (24%; +37 K) with graphite, against 86 K. Temperatures outside 50 to 650 °C count as those ends, and without graphite 9 of the 15 precursors didn't decompose below 650 °C. Most of the processes that grew the metal burn the ligands of Ru, Rh or Ir, and none confirms the model's growth from a chloride, or of a silicide or an aluminide.", "The model also missed our pass mark on published processes for Co, Cu, Ni, Pt, W and four nitrides, with no silicide or aluminide among them. They were listed beforehand, but the model was then changed after runs on closely related cycles, and a few weren't calculated. In rev-vdW-DF2 it grew the metal in 13 of 15 that did (7 if every adsorbate crowds every other, and 4 in RPBE), though two of those were only a Cu precursor's own decomposition. The count stayed at 13 until more of nitrogen's steps were added, which made it 14, but that came after these results had been seen, so the gain is no test. It grew the metal in just 2 of 12 more that had been set aside as poorer tests. It grew a conducting nitride in 2 of 10 that did, and only from 450 °C. Of 28 that gave an oxide, another nitride or nothing, it wrongly grew the conductor in 11 (4 with that crowding), and nothing in 14. With O₂ or O₃ as the only co-reactant, all 12 processes of Co, Cu, Ni and W really gave oxides, but it gave the metal in 7. It was off by a mean 122 K (23% of the absolute temperature; +89 K with its sign) in 11 lowest reported temperatures of growth, most of all on the nitrides, against 79 K for guessing their median. In 11 temperatures of decomposition, many only bounds and none on Cu or Ni, it was off by 264 K (51%; +264 K), or 135 K (26%; +84 K) with graphite, against 66 K. Those figures count as 650 °C the 2 that didn't grow below that, and the 7 that didn't decompose (1 with graphite).", "Against the tabulated enthalpies of 26 whole reactions of 12 precursors (halides, carbonyls and RuO₄), for each molecule of precursor, the mean absolute error was 1.57 eV (47% of the mean size) in rev-vdW-DF2, 1.59 (47%) in r²SCAN+rVV10, 1.94 (57%) in optB88-vdW and 1.76 (52%) in RPBE. Every one was too far uphill in every method, so the methods' spread doesn't show this error. VASP repeated three of them in all but RPBE, and was a further 0.05 to 0.36 eV uphill (2% to 13% of the error). In rev-vdW-DF2, 93 differences between them of over 0.3 eV (5.1 on average) were 15% off, and 95% had the right sign. So rev-vdW-DF2 missed our pass mark (0.5 eV and 15%). For 3 that burn two precursors' ligands, the mean absolute error was 5.53 eV (8.9% of the mean size) in rev-vdW-DF2, 4.46 (7.1%) in r²SCAN+rVV10, 5.67 (9.1%) in optB88-vdW and 4.88 (7.8%) in RPBE. So rev-vdW-DF2 missed our pass mark (the same).", "Against 15 barriers of small molecules on Ru, Rh, Ir and NiAl, derived from measurements (three are those of functionals that match molecular beams, one of them RPBE), the mean absolute error was 0.41 eV (46% of the mean size) in rev-vdW-DF2, 0.50 (55%) in r²SCAN+rVV10, 0.35 (39%) in optB88-vdW and 0.16 (18%) in RPBE. On average rev-vdW-DF2 put the 7 from the gas 0.56 eV (77%) too low, the 5 splittings on the surface 0.29 eV (31%) too low and the 3 recombinations 0.28 eV (22%) too high. In rev-vdW-DF2, 29 differences between them of over 0.2 eV (0.87 on average) were 58% off, and 86% had the right sign. So rev-vdW-DF2 missed our pass mark (0.2 eV and 25%, with differences under 50% off and 85% right in sign). RPBE met it. Trends between faces are barely tested. No measured case had a halogen, a precursor or a large ligand, or was on Mo or a silicide.", "Against 9 binding energies of H, O and small molecules on Ru, Rh and Ir, derived from measurements, the mean absolute error was 0.33 eV (29% of the mean size) in rev-vdW-DF2, 0.49 (43%) in r²SCAN+rVV10, 0.33 (29%) in optB88-vdW and 0.29 (25%) in RPBE. In rev-vdW-DF2, all of them were too strong. RPBE's error is mostly that of NH₃ and two alkanes, which it binds too weakly or not at all. In rev-vdW-DF2, 7 differences between them of over 0.2 eV (0.61 on average) were 25% off, and 100% had the right sign. So rev-vdW-DF2 missed our pass mark (0.2 eV and 25%, with differences under 50% off and 85% right in sign). Trends between faces are barely tested. No measured case had a halogen, a precursor or a large ligand, or was on Mo or a compound."], "this_network": {"fragments": 84, "steps": {"with a saddle": 136, "with no saddle on their lowest proposed path": 4, "with an estimated top": 11, "dropped, since a fragment of theirs falls apart by itself": 1, "left out for want of a value": 1}, "layers": 14, "left_out": ["TaH2(NH2)Cp2* + H* → TaH(NH2)Cp2* + H2*"]}, "how_steps_are_given": "Each functional's list is the reaction energy and the barrier (electronic, in eV), and log10 of the rate constant per second at 200, 300 and 400 °C. All are for the bare face, and count from reactants that lie apart, so crowding changes them. A rate is the constant times each reactant's coverage, and a landing's is for one site at its dose's pressure. The bonds and the prefactor are rev-vdW-DF2's, and the prefactor goes with the electronic barrier at 300 °C. The lists of fastest steps rank only scissions, chosen transfers and desorption, and not additions or most other reverse steps, which may be faster.", "cycle": {"simulation": "rev-vdW-DF2's at 500 °C", "outcome": "self-limited growth; a dose converts or removes nearly all of the main solid within reach, so the amounts may depend on that assumed depth", "its last cycle's balance for each Ta atom, to two figures, without traces but with side reactions, which an endless supply of gas can make huge": "TaH3Cp2(g) + 24000 NH3(g) → 0.0066 Ta5N6(s) + 0.96 TaN(s) + 0.84 C2H4(g) + 0.95 C2H2(g) + 0.38 HCN(g) + 37000 H2(g) + 12000 N2(g) + 6 CH4(g)", "route": "One closed route along that cycle's net flows, for one unit of TaN. Others run beside it, so its net reaction needn't be the balance.", "net": {"reaction": "TaH3Cp2(g) + 12 H2(g) + NH3(g) → TaN(s) + 10 CH4(g)", "electronic energy, and free energy at 200, 300 and 400 °C with each gas at 1 bar, in eV": {"rev-vdW-DF2": [-12.67, -8.87, -8.48, -8.05], "r²SCAN+rVV10": [-13.99, -10.19, -9.8, -9.37], "optB88-vdW": [-12.73, -8.93, -8.54, -8.11], "RPBE": [-13.48, -9.68, -9.29, -8.86]}, "agreement": "The functionals agree on the sign at 300 °C, where they differ by up to 1.32 eV, or 15% of its mean size."}, "doses": [{"dose": "TaH3Cp2", "sum": "TaH3Cp2(g) → Ta(cyclo[CCHCHCHCH])* + CHCC* + 4 H2(g) + C2*", "steps": [{"step": "TaH3Cp2(g) → TaH3Cp2*", "rev-vdW-DF2": [-3.49, 0.0, 3.7, 3.6, 3.6], "r²SCAN+rVV10": [-3.88, 0.0, 3.7, 3.6, 3.6], "optB88-vdW": [-3.59, 0.0, 3.7, 3.6, 3.6], "RPBE": [-1.39, 0.0, 3.7, 3.6, 3.6]}, {"step": "TaH3Cp2* → TaH2Cp2* + H*, with no saddle by assumption", "note": "Many starts of TaH3Cp2* fell apart as they relaxed on the learned potential PET-MAD, so the simulation lets it split and rejoin with no saddle, beside any path that has one. DFT didn't test that.", "reaction_energy_eV": {"rev-vdW-DF2": -1.28, "r²SCAN+rVV10": -1.4, "optB88-vdW": -1.2, "RPBE": -0.86}}, {"step": "TaH2Cp2* → TaHCp2* + H*", "rev-vdW-DF2": [-0.66, 0.25, 11.6, 11.9, 12.2], "r²SCAN+rVV10": [-0.67, 0.28, 11.3, 11.6, 11.9], "optB88-vdW": [-0.63, 0.28, 11.3, 11.7, 11.9], "RPBE": [-0.59, 0.24, 11.7, 12.0, 12.2], "bonds_at_the_saddle": "Ta–H 2.47 Å", "log10_prefactor": 14.1}, {"step": "TaHCp2* → TaCp2* + H*", "rev-vdW-DF2": [-0.6, 0.48, 8.8, 9.6, 10.2], "r²SCAN+rVV10": [-0.52, 0.51, 8.4, 9.3, 9.9], "optB88-vdW": [-0.51, 0.5, 8.5, 9.4, 10.0], "RPBE": [-0.61, 0.5, 8.5, 9.4, 10.0], "bonds_at_the_saddle": "Ta–H 2.59 Å", "log10_prefactor": 13.8}, {"step": "TaCp2* → Ta(cyclo[CCHCHCHCH])(Cp)* + H*", "rev-vdW-DF2": [-1.16, 0.57, 9.7, 10.5, 11.1], "r²SCAN+rVV10": [-1.25, 0.53, 10.1, 10.8, 11.3], "optB88-vdW": [-1.2, 0.55, 9.9, 10.7, 11.2], "RPBE": [-1.03, 0.65, 8.8, 9.7, 10.4], "bonds_at_the_saddle": "C–H 1.30 Å", "log10_prefactor": 15.5}, {"step": "Ta(cyclo[CCHCHCHCH])(Cp)* → Ta(Cp)* + cyclo[CCHCHCHCH]*", "rev-vdW-DF2": [0.24, 1.69, -4.4, -1.2, 1.1], "r²SCAN+rVV10": [0.24, 1.82, -5.8, -2.4, 0.1], "optB88-vdW": [0.18, 1.57, -3.1, -0.2, 1.9], "RPBE": [-0.1, 1.31, -0.4, 2.1, 3.8], "bonds_at_the_saddle": "Ta–C 2.79 Å", "log10_prefactor": 13.6}, {"step": "Ta(Cp)* → Ta(cyclo[CCHCHCHCH])* + H*", "rev-vdW-DF2": [-0.44, 0.62, 7.0, 8.0, 8.7], "r²SCAN+rVV10": [-0.5, 0.66, 6.6, 7.7, 8.4], "optB88-vdW": [-0.4, 0.68, 6.4, 7.5, 8.3], "RPBE": [-0.2, 0.75, 5.7, 6.9, 7.7], "bonds_at_the_saddle": "C–H 1.51 Å", "log10_prefactor": 13.5}, {"step": "cyclo[CCHCHCHCH]* → cyclo[CCHCCHCH]* + H*", "rev-vdW-DF2": [0.22, 1.66, -2.9, -0.2, 1.7], "r²SCAN+rVV10": [0.23, 1.83, -4.7, -1.6, 0.5], "optB88-vdW": [0.24, 1.8, -4.3, -1.4, 0.8], "RPBE": [0.44, 1.89, -5.4, -2.2, 0.0], "bonds_at_the_saddle": "C–H 1.76 Å", "log10_prefactor": 14.4}, {"step": "cyclo[CCHCCHCH]* → CHCCHCHC*", "rev-vdW-DF2": [-0.22, 1.17, 1.7, 3.8, 5.3], "r²SCAN+rVV10": [-0.28, 1.26, 0.8, 3.0, 4.6], "optB88-vdW": [-0.3, 1.1, 2.4, 4.4, 5.8], "RPBE": [-0.4, 1.12, 2.2, 4.2, 5.6], "bonds_at_the_saddle": "C–C 2.26 Å", "log10_prefactor": 14.1}, {"step": "CHCCHCHC* → CHCCH* + CHC*", "rev-vdW-DF2": [-0.33, 1.01, 3.8, 5.6, 6.8], "r²SCAN+rVV10": [-0.35, 1.05, 3.4, 5.3, 6.6], "optB88-vdW": [-0.23, 1.03, 3.6, 5.4, 6.7], "RPBE": [-0.15, 1.11, 2.8, 4.8, 6.2], "bonds_at_the_saddle": "C–C 1.98 Å", "log10_prefactor": 14.5}, {"step": "CHCCH* → CHCC* + H*", "rev-vdW-DF2": [-0.18, 0.91, 5.7, 7.2, 8.2], "r²SCAN+rVV10": [-0.25, 0.87, 6.1, 7.5, 8.5], "optB88-vdW": [-0.32, 0.8, 6.9, 8.1, 9.0], "RPBE": [-0.21, 0.87, 6.1, 7.5, 8.5], "bonds_at_the_saddle": "C–H 1.63 Å", "log10_prefactor": 15.2}, {"step": "CHC* → C2* + H*", "rev-vdW-DF2": [-0.42, 0.94, 4.3, 5.9, 7.0], "r²SCAN+rVV10": [-0.46, 0.95, 4.2, 5.8, 6.9], "optB88-vdW": [-0.46, 0.91, 4.6, 6.1, 7.2], "RPBE": [-0.35, 0.98, 3.8, 5.5, 6.7], "bonds_at_the_saddle": "C–H 1.67 Å", "log10_prefactor": 14.1}, {"step": "2 H* → H2(g)", "times": "4", "note": "No minimum was found for H2*, whose pieces stand for it.", "rev-vdW-DF2": [1.92, 1.92, -4.5, -1.0, 1.4], "r²SCAN+rVV10": [2.09, 2.09, -6.3, -2.5, 0.2], "optB88-vdW": [1.9, 1.9, -4.3, -0.9, 1.6], "RPBE": [1.61, 1.61, -1.2, 1.7, 3.8], "log10_prefactor": 15.9}]}, {"dose": "H2", "sum": "Ta(cyclo[CCHCHCHCH])* + CHCC* + 35/2 H2(g) + C2* + N* → TaN(s) + 10 CH4(g)", "steps": [{"step": "H2(g) → 2 H*", "times": "35/2", "note": "No minimum was found for H2*, whose pieces stand for it.", "rev-vdW-DF2": [-1.92, 0.0, 5.8, 5.7, 5.7], "r²SCAN+rVV10": [-2.09, 0.0, 5.8, 5.7, 5.7], "optB88-vdW": [-1.9, 0.0, 5.8, 5.7, 5.7], "RPBE": [-1.61, 0.0, 5.8, 5.7, 5.7]}, {"step": "CHCC* → C2* + CH*", "times": "2", "rev-vdW-DF2": [-0.74, 1.21, -0.8, 1.5, 3.0], "r²SCAN+rVV10": [-0.88, 1.27, -1.4, 0.9, 2.6], "optB88-vdW": [-0.73, 1.31, -1.9, 0.5, 2.2], "RPBE": [-0.65, 1.3, -1.7, 0.7, 2.3], "bonds_at_the_saddle": "C–C 2.06 Å", "log10_prefactor": 12.1}, {"step": "Ta(cyclo[CCHCHCHCH])* + H* → Ta(Cp)*", "rev-vdW-DF2": [0.44, 1.07, 2.2, 4.2, 5.6], "r²SCAN+rVV10": [0.5, 1.17, 1.2, 3.3, 4.9], "optB88-vdW": [0.4, 1.08, 2.0, 4.1, 5.5], "RPBE": [0.2, 0.96, 3.4, 5.2, 6.4], "bonds_at_the_saddle": "C–H 1.51 Å", "log10_prefactor": 13.6}, {"step": "Ta(Cp)* + H* → TaH(Cp)*", "rev-vdW-DF2": [0.08, 0.64, 6.9, 8.1, 8.9], "r²SCAN+rVV10": [0.06, 0.67, 6.6, 7.8, 8.7], "optB88-vdW": [0.04, 0.62, 7.1, 8.3, 9.1], "RPBE": [-0.07, 0.49, 8.5, 9.4, 10.0], "bonds_at_the_saddle": "Ta–H 2.63 Å", "log10_prefactor": 13.7}, {"step": "TaH(Cp)* + H* → TaH2(Cp)*", "rev-vdW-DF2": [0.02, 0.67, 6.7, 7.9, 8.7], "r²SCAN+rVV10": [0.01, 0.72, 6.2, 7.4, 8.3], "optB88-vdW": [0.02, 0.71, 6.4, 7.6, 8.5], "RPBE": [-0.01, 0.7, 6.4, 7.7, 8.5], "bonds_at_the_saddle": "Ta–H 2.63 Å", "log10_prefactor": 13.8}, {"step": "TaH2(Cp)* → TaH2* + (Cp)*", "note": "Its top is the highest of several saddles.", "rev-vdW-DF2": [1.04, 1.67, -4.0, -1.0, 1.1], "r²SCAN+rVV10": [0.99, 1.73, -4.6, -1.5, 0.7], "optB88-vdW": [1.08, 1.6, -3.3, -0.4, 1.6], "RPBE": [1.74, 1.96, -7.1, -3.6, -1.1], "bonds_at_the_saddle": "Ta–C 3.30 Å", "log10_prefactor": 13.7}, {"step": "(Cp)* → cyclo[CCHCHCHCH]* + H*", "rev-vdW-DF2": [-0.78, 0.79, 6.0, 7.3, 8.2], "r²SCAN+rVV10": [-0.8, 0.83, 5.5, 6.9, 7.9], "optB88-vdW": [-0.82, 0.78, 6.1, 7.3, 8.2], "RPBE": [-0.88, 0.81, 5.7, 7.1, 8.0], "bonds_at_the_saddle": "C–H 1.72 Å", "log10_prefactor": 14.2}, {"step": "cyclo[CCHCHCHCH]* → cyclo[CCHCCHCH]* + H*", "values": "as above"}, {"step": "cyclo[CCHCCHCH]* → CHCCHCHC*", "values": "as above"}, {"step": "CHCCHCHC* → CHCCH* + CHC*", "values": "as above"}, {"step": "CHCCH* → CHCC* + H*", "values": "as above"}, {"step": "TaH2* → TaH* + H*", "note": "Its lowest proposed path had no saddle. Any further barrier is the height of a pose on that path over the lowest one.", "rev-vdW-DF2": [0.02, 8.4, 9.1, 9.7], "r²SCAN+rVV10": [0.08, 7.2, 8.1, 8.8], "optB88-vdW": [0.03, 0.44, 8.2, 9.0, 9.6], "RPBE": [0.08, 0.52, 7.4, 8.3, 9.0], "log10_prefactor": 12.9}, {"step": "TaH* → Ta* + H*", "rev-vdW-DF2": [0.16, 0.66, 6.6, 7.8, 8.6], "r²SCAN+rVV10": [0.21, 0.73, 5.9, 7.2, 8.1], "optB88-vdW": [0.17, 0.67, 6.5, 7.7, 8.5], "RPBE": [0.2, 0.69, 6.2, 7.5, 8.3], "bonds_at_the_saddle": "Ta–H 2.77 Å", "log10_prefactor": 13.6}, {"step": "C2* + H* → CHC*", "times": "3", "rev-vdW-DF2": [0.42, 1.36, -0.8, 1.7, 3.4], "r²SCAN+rVV10": [0.46, 1.41, -1.4, 1.2, 3.0], "optB88-vdW": [0.46, 1.37, -0.9, 1.6, 3.3], "RPBE": [0.35, 1.34, -0.6, 1.8, 3.6], "bonds_at_the_saddle": "C–H 1.67 Å", "log10_prefactor": 13.6}, {"step": "CHC* + H* → C2H2*", "times": "4", "rev-vdW-DF2": [-0.04, 1.26, 0.5, 2.8, 4.4], "r²SCAN+rVV10": [-0.06, 1.35, -0.5, 2.0, 3.7], "optB88-vdW": [-0.06, 1.23, 0.8, 3.0, 4.6], "RPBE": [-0.17, 1.25, 0.6, 2.9, 4.5], "bonds_at_the_saddle": "C–H 1.88 Å", "log10_prefactor": 13.8}, {"step": "C2H2* + H* → CH2CH*", "times": "4", "rev-vdW-DF2": [0.9, 1.29, -0.3, 2.1, 3.8], "r²SCAN+rVV10": [0.91, 1.35, -1.0, 1.6, 3.3], "optB88-vdW": [0.94, 1.27, -0.1, 2.3, 4.0], "RPBE": [0.94, 1.26, 0.0, 2.4, 4.0], "bonds_at_the_saddle": "C–H 1.74 Å", "log10_prefactor": 13.4}, {"step": "CH2CH* → CH2* + CH*", "times": "4", "rev-vdW-DF2": [-0.55, 1.17, 1.4, 3.5, 5.1], "r²SCAN+rVV10": [-0.57, 1.28, 0.2, 2.6, 4.2], "optB88-vdW": [-0.64, 1.03, 2.9, 4.8, 6.1], "RPBE": [-0.74, 0.91, 4.2, 5.9, 7.1], "bonds_at_the_saddle": "C–C 2.55 Å", "log10_prefactor": 13.9}, {"step": "CH* + H* → CH2*", "times": "6", "rev-vdW-DF2": [0.75, 1.12, 1.4, 3.5, 4.9], "r²SCAN+rVV10": [0.84, 1.21, 0.4, 2.7, 4.2], "optB88-vdW": [0.77, 1.13, 1.2, 3.4, 4.8], "RPBE": [0.71, 1.09, 1.7, 3.7, 5.1], "bonds_at_the_saddle": "C–H 1.66 Å", "log10_prefactor": 13.3}, {"step": "CH2* + H* → CH3*", "times": "10", "rev-vdW-DF2": [0.65, 1.2, 0.2, 2.4, 4.0], "r²SCAN+rVV10": [0.64, 1.21, 0.0, 2.3, 3.9], "optB88-vdW": [0.59, 1.21, 0.1, 2.4, 4.0], "RPBE": [0.4, 1.12, 1.0, 3.1, 4.6], "bonds_at_the_saddle": "C–H 1.47 Å", "log10_prefactor": 13.0}, {"step": "CH3* + H* → CH4*", "times": "10", "rev-vdW-DF2": [0.82, 1.14, 0.9, 3.0, 4.5], "r²SCAN+rVV10": [0.89, 1.2, 0.2, 2.5, 4.0], "optB88-vdW": [0.85, 1.21, 0.1, 2.4, 4.0], "RPBE": [0.73, 1.13, 1.0, 3.1, 4.6], "bonds_at_the_saddle": "C–H 1.44 Å", "log10_prefactor": 13.0}, {"step": "CH4* → CH4(g)", "times": "10", "rev-vdW-DF2": [0.44, 0.44, 10.2, 10.8, 11.2], "r²SCAN+rVV10": [9.0, 9.9, 10.4], "optB88-vdW": [0.46, 0.46, 9.9, 10.6, 11.1], "RPBE": [0.02, 0.02, 13.0, 13.1, 13.1], "log10_prefactor": 14.6}, {"step": "Ta* → Ta(s)", "reaction_energy_eV": {"rev-vdW-DF2": -1.59, "r²SCAN+rVV10": -1.78, "optB88-vdW": -1.56, "RPBE": -1.72}}, {"step": "Ta(s) + N* → TaN(s)", "reaction_energy_eV": {"rev-vdW-DF2": -1.08, "r²SCAN+rVV10": -1.16, "optB88-vdW": -1.04, "RPBE": -0.75}}]}, {"dose": "NH3", "sum": "NH3(g) → 3/2 H2(g) + N*", "steps": [{"step": "NH3(g) → NH3*", "rev-vdW-DF2": [-1.69, 0.0, 5.3, 5.2, 5.2], "r²SCAN+rVV10": [-1.84, 0.0, 5.3, 5.2, 5.2], "optB88-vdW": [-1.72, 0.0, 5.3, 5.2, 5.2], "RPBE": [-1.22, 0.0, 5.3, 5.2, 5.2]}, {"step": "NH3* → NH2* + H*", "rev-vdW-DF2": [-1.23, 0.82, 5.1, 6.3, 7.1], "r²SCAN+rVV10": [-1.3, 0.83, 4.9, 6.1, 7.0], "optB88-vdW": [-1.26, 0.85, 4.7, 6.0, 6.9], "RPBE": [-1.04, 0.94, 3.7, 5.2, 6.2], "bonds_at_the_saddle": "N–H 1.40 Å", "log10_prefactor": 13.4}, {"step": "NH2* → NH* + H*", "rev-vdW-DF2": [-0.64, 1.0, 4.3, 5.8, 6.9], "r²SCAN+rVV10": [-0.66, 1.03, 3.9, 5.5, 6.7], "optB88-vdW": [-0.66, 1.06, 3.6, 5.3, 6.5], "RPBE": [-0.55, 1.1, 3.2, 4.9, 6.2], "bonds_at_the_saddle": "N–H 1.44 Å", "log10_prefactor": 14.6}, {"step": "NH* → H* + N*", "rev-vdW-DF2": [-0.04, 1.58, -2.6, 0.1, 2.0], "r²SCAN+rVV10": [-0.03, 1.64, -3.1, -0.3, 1.6], "optB88-vdW": [-0.07, 1.62, -3.0, -0.2, 1.8], "RPBE": [-0.02, 1.62, -2.9, -0.2, 1.8], "bonds_at_the_saddle": "N–H 1.46 Å", "log10_prefactor": 14.1}, {"step": "2 H* → H2(g)", "times": "3/2", "values": "as above"}]}]}, "competing_reactions": {"fastest_steps_of_each_reactant_and_ligand": {"TaH3Cp2*": [{"step": "TaH3Cp2* → TaH2Cp2* + H*, with no saddle by assumption", "values": "as above"}, {"step": "TaH3Cp2* → TaH2Cp2* + H*", "note": "Its top isn't a converged saddle, but is held where a learned potential's was.", "rev-vdW-DF2": [-1.28, 0.35, 9.8, 10.2, 10.5], "r²SCAN+rVV10": [-1.4, 0.32, 10.1, 10.5, 10.8], "optB88-vdW": [-1.2, 0.4, 9.1, 9.7, 10.1], "RPBE": [-0.86, 0.48, 8.3, 9.0, 9.5], "log10_prefactor": 13.2}, {"step": "TaH3Cp2* → TaH3(Cp)* + (Cp)*", "rev-vdW-DF2": [-2.09, 8.4, 9.3, 10.0], "r²SCAN+rVV10": [-2.21, 0.58, 8.0, 9.0, 9.7], "optB88-vdW": [-1.98, 0.52, 8.7, 9.5, 10.1], "RPBE": [-1.85, 0.49, 9.0, 9.8, 10.4], "bonds_at_the_saddle": "Ta–C 3.19 Å", "log10_prefactor": 14.1}, {"step": "TaH3Cp2* → TaH3Cp2(g)", "rev-vdW-DF2": [3.49, 3.49, -19.0, -12.5, -8.0], "r²SCAN+rVV10": [3.88, 3.88, -23.1, -15.9, -10.8], "optB88-vdW": [3.59, 3.59, -20.0, -13.3, -8.7], "RPBE": [1.39, 1.39, 3.3, 5.9, 7.8], "log10_prefactor": 18.2}], "NH3*": [{"step": "NH3* + N* → NH2* + NH*", "rev-vdW-DF2": [-1.19, 0.25, 10.9, 11.1, 11.2], "r²SCAN+rVV10": [-1.27, 0.26, 10.7, 11.0, 11.1], "optB88-vdW": [-1.19, 0.29, 10.4, 10.7, 10.9], "RPBE": [-1.02, 0.39, 9.4, 9.8, 10.2], "bonds_at_the_saddle": "N–H 1.34 Å, N–H 1.34 Å", "log10_prefactor": 13.2}, {"step": "NH3* + NH* → 2 NH2*", "rev-vdW-DF2": [-0.59, 0.72, 5.4, 6.5, 7.2], "r²SCAN+rVV10": [-0.64, 0.74, 5.2, 6.3, 7.1], "optB88-vdW": [-0.6, 0.77, 4.8, 6.0, 6.9], "RPBE": [-0.49, 0.88, 3.7, 5.1, 6.1], "bonds_at_the_saddle": "N–H 1.34 Å, H–N 1.35 Å", "log10_prefactor": 12.8}, {"step": "NH3* → NH2* + H*", "values": "as above"}, {"step": "NH3* → NH3(g)", "rev-vdW-DF2": [1.69, 1.69, -1.3, 1.6, 3.6], "r²SCAN+rVV10": [1.84, 1.84, -3.0, 0.2, 2.5], "optB88-vdW": [1.72, 1.72, -1.6, 1.3, 3.4], "RPBE": [1.22, 1.22, 3.7, 5.7, 7.1], "log10_prefactor": 16.4}], "(Cp)*": [{"step": "(Cp)* → cyclo[CCHCHCHCH]* + H*", "values": "as above"}]}, "the_precursor_alone": {"about": "One dose and purge of the precursor on the clean face at 400 °C, in rev-vdW-DF2's simulation.", "gases_given_off_less_taken_up_per_nm2": {"H2(g)": 7.2, "TaH3Cp2(g)": -1.9, "C2H2(g)": 0.3}, "left_on_each_nm2": {"CHCC*": 1.9, "Ta(cyclo[CCHCHCHCH])*": 1.9, "C2*": 1.6}, "doubt": "For its gases to leave at 400 °C, the model's crowding has to weaken their binding: C2H2's by at least 1.2 eV. On a real face they may stay, or react in another way.", "one_of_its_routes": "TaH3Cp2(g) → Ta(cyclo[CCHCHCHCH])* + CHCC* + 4 H2(g) + C2*", "steps": [{"step": "TaH3Cp2(g) → TaH3Cp2*", "values": "as above"}, {"step": "TaH3Cp2* → TaH2Cp2* + H*, with no saddle by assumption", "values": "as above"}, {"step": "TaH2Cp2* → TaHCp2* + H*", "values": "as above"}, {"step": "TaHCp2* → TaCp2* + H*", "values": "as above"}, {"step": "TaCp2* → Ta(cyclo[CCHCHCHCH])(Cp)* + H*", "values": "as above"}, {"step": "Ta(cyclo[CCHCHCHCH])(Cp)* → Ta(Cp)* + cyclo[CCHCHCHCH]*", "values": "as above"}, {"step": "Ta(Cp)* → Ta(cyclo[CCHCHCHCH])* + H*", "values": "as above"}, {"step": "cyclo[CCHCHCHCH]* → cyclo[CCHCCHCH]* + H*", "values": "as above"}, {"step": "cyclo[CCHCCHCH]* → CHCCHCHC*", "values": "as above"}, {"step": "CHCCHCHC* → CHCCH* + CHC*", "values": "as above"}, {"step": "CHCCH* → CHCC* + H*", "values": "as above"}, {"step": "CHC* → C2* + H*", "values": "as above"}, {"step": "2 H* → H2(g)", "times": "4", "values": "as above"}]}, "by_thermodynamics": {"about": "Each reactant's most favourable overall reaction by itself or with the film, whatever its rate, among the calculated solids and this network's gases, by rev-vdW-DF2's free energy at 300 °C.", "TaH3Cp2": {"reaction": "TaH3Cp2(g) → TaC(s) + 23/4 C(s) + 13/4 CH4(g)", "electronic energy, and free energy at 200, 300 and 400 °C with each gas at 1 bar, in eV": {"rev-vdW-DF2": [-5.56, -6.83, -7.1, -7.36], "r²SCAN+rVV10": [-5.74, -7.01, -7.28, -7.54], "optB88-vdW": [-5.63, -6.89, -7.16, -7.42], "RPBE": [-4.81, -6.08, -6.35, -6.61]}, "agreement": "The functionals agree on the sign at 300 °C, where they differ by up to 0.93 eV, or 13% of its mean size."}, "H2": "none", "NH3": {"reaction": "5 TaN(s) + NH3(g) → Ta5N6(s) + 3/2 H2(g)", "electronic energy, and free energy at 200, 300 and 400 °C with each gas at 1 bar, in eV": {"rev-vdW-DF2": [-0.01, -0.57, -0.62, -0.67], "r²SCAN+rVV10": [0.12, -0.44, -0.49], "optB88-vdW": [-0.15, -0.71, -0.76, -0.81], "RPBE": [0.42, -0.15, -0.19, -0.25]}}}, "decomposition_in_the_gas": {"method": "Single points in Gaussian bases in our DFT code, on PBE0-D3(BJ) structures, for the single steps that a search with the learned potential OrbMol-v2 found likeliest. Saddles have transition-state theory's rates, and bonds that break without one a ceiling, from rejoining at every collision. The rates are for 10 Pa of the vapour in 100 Pa of N2, and are forward ones alone, so less is lost where the products rejoin. Surfaces, chains and routes of several steps aren't counted, and can be far faster. Against 5 measured rates of silanes' and aluminium alkyls' eliminations at high pressure, the rates were off by a mean factor of 18.1 in ωB97M-V, 19.8 in PBE0-D3(BJ) and 86.0 in r²SCAN-D4. As free-energy barriers, in ωB97M-V, 8 differences between them of over 0.2 eV (0.68 on average) were 29% off, and 100% had the right sign. So ωB97M-V missed our pass mark (tenfold, with differences under 50% off and 85% right in sign). No transition metal's rate was checked, nor the slowing at low pressure. These rates aren't in the simulation.", "TaH3Cp2": {"fastest_at_400_°C": "TaH3Cp2 → TaHCp2 + H2", "doubts": ["Some of these results are doubtful; see the notes after them."], "log10 of a ceiling on the calculated channels' forward rate per second at 200, 300 and 400 °C": {"ωB97M-V": [4.0, 5.8, 6.4], "PBE0-D3(BJ)": [3.6, 5.7, 6.4], "r²SCAN-D4": [3.8, 5.7, 6.4], "ωB97M(2)": [2.4, 5.0, 6.2], "CCSD(T)": [3.4, 5.6, 6.4]}, "notes_on_the_results": {"doubts": ["The fastest channel, TaH3Cp2 → TaHCp2 + H2, needs a change of spin, so its real rate may be lower by many powers of ten."]}}, "H2": {"fastest_at_400_°C": "H2 → 2 H", "log10 of a ceiling on the calculated channels' forward rate per second at 200, 300 and 400 °C": {"ωB97M-V": [-39.8, -31.6, -25.8], "PBE0-D3(BJ)": [-38.0, -30.1, -24.5], "r²SCAN-D4": [-39.4, -31.3, -25.6], "ωB97M(2)": [-39.8, -31.6, -25.8], "CCSD(T)": [-40.2, -31.9, -26.1]}}, "NH3": {"fastest_at_400_°C": "NH3 → NH2 + H", "log10 of a ceiling on the calculated channels' forward rate per second at 200, 300 and 400 °C": {"ωB97M-V": [-38.2, -29.6, -23.6], "PBE0-D3(BJ)": [-36.8, -28.6, -22.7], "r²SCAN-D4": [-36.3, -28.1, -22.3], "ωB97M(2)": [-38.4, -29.8, -23.8], "CCSD(T)": [-37.9, -29.4, -23.5]}}}}, "simulated_growth": {"about": "Simulated every 25 °C. Growth is the metal's atoms a nm² in the last cycle, and counts from 0.15. It's unlimited, as in chemical vapour deposition, if it's over 30 or if a dose of the precursor by itself still deposits over a quarter as much after 200 to 1,900 s of it, on the shared steps, which lack any traps or routes that this cycle's add. That deposit may then still be changing, by tenfold or more. What one reactant deposits otherwise is named at about that share, and etching is a net loss of the metal. Such rates assume an endless supply of gas. Self-limited growth needn't be saturated, since the cycle may clear the residues that stop a reactant by itself. A window is where growth is self-limited, the metal's share of the deposit is within 9 at.% of the film's, the precursor doesn't go on depositing with its residues, and no foreign solid is named. One is named only if it's favoured at the end of every dose (in unlimited growth, of the precursor's), among the elements and the incomplete set of compounds, nearly all binary, that were calculated. The face also has to hold over one atom a nm² of each of its foreign elements, even if only in whole ligands, so a solid may be favoured within a window too. Of several, the one that gains most for each of its atoms is named, though another may be more stable. Where the cycles swing, and no solid passes that test in all of them, one that passes it in over half of them is named. Wherever growth passed those tests as self-limited, up to five cycles were also run with the precursor's dose 100 times as long, and likewise with that of any co-reactant with Al or Zn. The precursor's part of a deposit is its metal, and that co-reactant's is all the rest. Unless that part was then under 4.5 atoms a nm², or under 7.5 times the usual growth, whole runs followed with the dose 10 and 100 times as long, and one that swings gives its mean. A rise from one length to the next is steep if each usual dose's length adds over 0.15 atoms a nm², and over a quarter of the usual growth. Growth doesn't count as self-limited where that part passes 45 atoms a nm² (80 for the precursor on a metal, with a co-reactant of Si or B, or with one of Al or Zn where the precursor alone deposits under 0.15) with or after a steep rise, even if it then levels off. Where the hundredfold dose gave under 45, but over 13.5 and over 22.5 times the usual growth, a dose 1,000 times as long was run too, which counts only if its own rise is steep. All those runs start from the clean face, which a longer dose can poison sooner, so a rise can be missed. The amounts are given up to 400 °C, and not for the further runs. All four functionals put every checked deposition from a halide, a carbonyl or RuO4 too far uphill, by about half of its enthalpy's mean size, so a lack of growth, or etching, may be false even where they agree.", "doubt": "On a nitride the model has only some of the states through which a real cycle may run, and the metal has to lose its halogens and organic ligands before it joins the film. That can decide the outcome, so a lack of growth may be false. As the precursor lands, a ligand already lets go of much of its hold on the metal, so its binding includes that, and its first barriers aren't those of the whole molecule. Whether a search finds such a form is partly chance, and can make similar precursors' binding differ by over 2 eV. The precursor's carbon has no sink in the model's main runs, so any that stays shuts the face, and limits the growth by assumption. A lack of deposition by the precursor alone, or a window's upper end, is therefore no sign that it's stable. In the other limit, if its carbon can also become graphite with no barrier, which may be too easy, the precursor alone first goes on depositing at 650 °C in rev-vdW-DF2. Only bare C atoms and chains become graphite, so any other fragments can jam the face, and delay that by over 100 K. In rev-vdW-DF2 at 225 to 250 and 350 to 400 °C a dose converts or removes nearly all of the main solid in the one layer within reach, so with a deeper reach it might go on.", "rev-vdW-DF2": {"outcomes": {"50 to 200 °C": "no growth of TaN", "225 to 250 °C": "no growth of TaN; a dose converts or removes nearly all of the main solid within reach, so the amounts may depend on that assumed depth", "275 to 325 °C": "no growth of TaN", "350 to 475 °C": "no growth of TaN; a dose converts or removes nearly all of the main solid within reach, so the amounts may depend on that assumed depth", "500 to 650 °C": "self-limited growth; a dose converts or removes nearly all of the main solid within reach, so the amounts may depend on that assumed depth"}, "°C": [100, 150, 200, 250, 300, 350, 400], "Ta in a cycle": [0, 0, 0, 0, 0, 0, 0], "N in a cycle": [0, 0, 0, 0, 0, 0, 0], "Ta from the precursor alone, with no sink for its carbon": [0, 0, 0, 0, 0, 0, 0], "Ta from the precursor alone, if its residues can form solids, and its carbon graphite, with no barrier": [0, 0, 0, 0, 0, 0, 0], "still_changing_in_the_last_cycle": "75 and 275 °C", "C left in broken ligands by its first dose": [9.4, 9.5, 9.6, 9.8, 12, 18, 18], "at_400_°C_where_the_cycles_give_no_growth": {"left_on_each_nm2": {"Ta(cyclo[CCHCHCHCH])*": 4.1, "N*": 3.6, "H*": 0.067}, "most_limiting_step": "Ta(cyclo[CCHCHCHCH])* → Ta* + cyclo[CCHCHCHCH]*, in the dose and purge of NH3. Its barrier on the bare face is 2.51 eV. Made ten times faster both ways, it raises the growth a few cycles later from 0.0012 to 0.011, the most of 34 tried that pile up no residue. Over the last 20 of 200 more cycles the mean growth is 0.011 with that haste, and 0.0012 without. It makes a bare adatom, which real growth may not need."}}, "r²SCAN+rVV10": {"outcomes": {"50 to 250 °C": "no growth of TaN", "275 to 450 °C": "no growth of TaN; a dose converts or removes nearly all of the main solid within reach, so the amounts may depend on that assumed depth", "475 to 650 °C": "self-limited growth; a dose converts or removes nearly all of the main solid within reach, so the amounts may depend on that assumed depth"}, "°C": [100, 150, 200, 250, 300, 350, 400], "Ta in a cycle": [0, 0, 0, 0, 0, 0, 0], "N in a cycle": [0.033, 0, 0, 0, 0, 0, 0], "Ta from the precursor alone, with no sink for its carbon": [0, 0, 0, 0, 0, 0, 0], "Ta from the precursor alone, if its residues can form solids, and its carbon graphite, with no barrier": [0, 0, 0, 0, 0, 0, 0], "C left in broken ligands by its first dose": [9.4, 9.4, 9.5, 9.5, 9.8, 13, 18], "at_400_°C_where_the_cycles_give_no_growth": {"left_on_each_nm2": {"Ta(cyclo[CCHCHCHCH])*": 4.0, "N*": 3.6, "H*": 0.79}, "most_limiting_step": "Ta(cyclo[CCHCHCHCH])* → Ta* + cyclo[CCHCHCHCH]*, in the dose and purge of NH3. Its barrier on the bare face is 2.64 eV. Made ten times faster both ways, it raises the growth a few cycles later from 0.00012 to 0.0011, the most of 1 tried that pile up no residue. Over the last 20 of 200 more cycles the mean growth is 0.0011 with that haste, and 0.00012 without. It makes a bare adatom, which real growth may not need."}}, "optB88-vdW": {"outcomes": {"50 to 200 °C": "no growth of TaN", "225 °C": "no growth of TaN, with solid C favoured", "250 to 400 °C": "no growth of TaN", "425 to 450 °C": "no growth of TaN; a dose converts or removes nearly all of the main solid within reach, so the amounts may depend on that assumed depth", "475 to 650 °C": "self-limited growth; a dose converts or removes nearly all of the main solid within reach, so the amounts may depend on that assumed depth"}, "°C": [100, 150, 200, 250, 300, 350, 400], "Ta in a cycle": [0, 0, 0, 0, 0, 0, 0.0076], "N in a cycle": [0, 0, 0, 0, 0, 0, 0.011], "Ta from the precursor alone, with no sink for its carbon": [0, 0, 0, 0, 0, 0, 0], "Ta from the precursor alone, if its residues can form solids, and its carbon graphite, with no barrier": [0, 0, 0, 0, 0, 0, 0], "still_changing_in_the_last_cycle": "75 °C", "C left in broken ligands by its first dose": [9.4, 10, 10, 12, 17, 19, 19], "at_400_°C_where_the_cycles_give_no_growth": {"left_on_each_nm2": {"Ta(cyclo[CCHCHCHCH])*": 3.9, "N*": 3.6, "TaCpN*": 0.14}, "most_limiting_step": "Ta(cyclo[CCHCHCHCH])* → Ta* + cyclo[CCHCHCHCH]*, in the dose and purge of NH3. Its barrier on the bare face is 2.40 eV. Made ten times faster both ways, it raises the growth a few cycles later from 0.0076 to 0.054, the most of 32 tried that pile up no residue. Over the last 20 of 200 more cycles the mean growth is 0.044 with that haste, and 0.0076 without. It makes a bare adatom, which real growth may not need."}}, "RPBE": {"outcomes": {"50 to 300 °C": "no growth of TaN", "325 °C": "no growth of TaN; a dose converts or removes nearly all of the main solid within reach, so the amounts may depend on that assumed depth", "350 to 475 °C": "no growth of TaN", "500 to 525 °C": "no growth of TaN; a dose converts or removes nearly all of the main solid within reach, so the amounts may depend on that assumed depth", "550 to 650 °C": "self-limited growth; a dose converts or removes nearly all of the main solid within reach, so the amounts may depend on that assumed depth"}, "°C": [100, 150, 200, 250, 300, 350, 400], "Ta in a cycle": [0, 0, 0, 0, 0, 0, 0], "N in a cycle": [0, 0, 0, 0, 0, 0, 0], "Ta from the precursor alone, with no sink for its carbon": [0, 0, 0, 0, 0, 0, 0], "Ta from the precursor alone, if its residues can form solids, and its carbon graphite, with no barrier": [0, 0, 0, 0, 0, 0, 0], "still_changing_in_the_last_cycle": "500 °C", "C left in broken ligands by its first dose": [8.9, 9.3, 9.4, 9.6, 11, 12, 16], "at_400_°C_where_the_cycles_give_no_growth": {"left_on_each_nm2": {"N*": 3.6, "TaCpN*": 2.9}, "most_limiting_step": "Ta(cyclo[CCHCHCHCH])* → Ta* + cyclo[CCHCHCHCH]*, in the dose and purge of H2. Its barrier on the bare face is 2.61 eV. Made ten times faster both ways, it raises the growth a few cycles later from 1.3e-06 to 1.3e-05, the most of 1 tried that pile up no residue. Over the last 20 of 200 more cycles the mean growth is 1.3e-05 with that haste, and 1.3e-06 without. It makes a bare adatom, which real growth may not need."}}, "rev-vdW-DF2, if every adsorbate crowds every other": {"50 to 225 °C": "no growth of TaN", "250 to 300 °C": "no growth of TaN, with solid TaC favoured", "325 to 375 °C": "no growth of TaN, with solid C favoured", "400 °C": "no growth of TaN", "425 to 475 °C": "no growth of TaN, with solid C favoured", "500 to 600 °C": "self-limited growth, with solid C favoured; a dose converts or removes nearly all of the main solid within reach, so the amounts may depend on that assumed depth", "625 to 650 °C": "self-limited growth; a dose converts or removes nearly all of the main solid within reach, so the amounts may depend on that assumed depth"}}, "one_simulated_cycle": {"about": "Cycle 5 of rev-vdW-DF2's simulation at 500 °C, on each nm². Only the largest amounts are given.", "doses": [{"dose": "TaH3Cp2", "gases_given_off_less_taken_up": {"H2(g)": 7.0, "TaH3Cp2(g)": -1.9, "HCN(g)": 0.71, "C2H2(g)": 0.19, "N2(g)": 0.039}, "left_after_its_purge": {"N*": 3.4, "CHCC*": 1.9, "Ta(cyclo[CCHCHCHCH])*": 1.8, "C2*": 1.7}, "change_in_solids": {"TaN(s)": -0.023}}, {"dose": "H2", "gases_given_off_less_taken_up": {"H2(g)": -23, "CH4(g)": 11, "C2H2(g)": 1.6, "C2H4(g)": 1.6}, "left_after_its_purge": {"N*": 1.5, "CH*": 0.41, "C*": 0.27, "CN*": 0.061}, "change_in_solids": {"TaN(s)": 2.0, "Ta5N6(s)": -0.023}}, {"dose": "NH3", "gases_given_off_less_taken_up": {"H2(g)": 69000, "NH3(g)": -46000, "N2(g)": 23000}, "left_after_its_purge": {"N*": 3.5, "CN*": 0.71}, "change_in_solids": {"TaN(s)": -0.17, "Ta5N6(s)": 0.026}}]}, "simulated_window_up_to_400_°C": {"rev-vdW-DF2": "none", "r²SCAN+rVV10": "none", "optB88-vdW": "none", "RPBE": "none", "agreement": "No functional has one.", "rev-vdW-DF2, if every adsorbate crowds every other": "none", "rev-vdW-DF2, if the steps whose tops weren't found have no barrier": "none", "solids_within_a_cycle": "At 500 °C rev-vdW-DF2 favours solid C after TaH3Cp2, by 0.93 eV an atom. The model keeps such atoms on top, for another dose to remove, so a real film may be less pure, or that solid."}}